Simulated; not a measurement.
{"formula": "Ca8Fe5W3O24", "space_group": "P-1", "property": "magnetic moments under pressure", "method": {"name": "r²SCAN+U (U = 2.5 eV on Fe and 3 eV on W), from cells of slightly less and more volume with the shape and atoms relaxed, at 0 K", "program": "dft", "known_error": "In our tests of r²SCAN on three strongly magnetic metals, the net moment's fall with pressure was within 12% of the measured one in two of them, but three times too small in YFe₂, and in 29 crystals whose d ln m/d ln V was 1 or more, another meta-GGA found no magnetic order in half, and typically differed by a factor of two in the rest."}, "notes": ["The values leave out spin–orbit coupling.", "The remaining notes are on the crystal's structure and ground state.", "r²SCAN+U can choose the wrong magnetic order, or give one to a crystal that really has none."], "caution": "The crystal's structure or ground state is in some doubt; see the notes after the results.", "values": {"log_moment_slope_with_log_volume": 0.01, "hydrostatic_bulk_modulus_GPa": 164}, "structure": {"cell": {"a": 7.748, "b": 7.752, "c": 9.385, "alpha": 113.61, "beta": 113.61, "gamma": 91.52}, "sites": [["Ca", "2i", 0.1381, 0.6055, 0.7544], ["Ca", "2i", 0.1474, 0.1016, 0.7617], ["Ca", "2i", 0.3293, 0.378, 0.2418], ["Ca", "2i", 0.3409, 0.9132, 0.2405], ["Fe", "1a", 0, 0, 0], ["Fe", "1c", 0, 0.5, 0], ["Fe", "1d", 0.5, 0, 0], ["Fe", "2i", 0.2485, 0.2514, 0.5019], ["W", "1e", 0.5, 0.5, 0], ["W", "2i", 0.2512, 0.7534, 0.4997], ["O", "2i", 0.0131, 0.2284, 0.5547], ["O", "2i", 0.021, 0.7246, 0.9597], ["O", "2i", 0.0985, 0.0835, 0.2554], ["O", "2i", 0.1823, 0.4922, 0.4605], ["O", "2i", 0.1887, 0.6609, 0.258], ["O", "2i", 0.236, 0.434, 0.9536], ["O", "2i", 0.2779, 0.0639, 0.041], ["O", "2i", 0.3135, 0.841, 0.7417], ["O", "2i", 0.3222, 0.016, 0.5496], ["O", "2i", 0.4133, 0.445, 0.7614], ["O", "2i", 0.4804, 0.7633, 0.0513], ["O", "2i", 0.4905, 0.2749, 0.4556]], "relaxed_in": "r²SCAN+U (U = 2.5 eV on Fe and 3 eV on W)", "starting_structure": "a calculated one from the Materials Project"}, "ground_state": {"method": "r²SCAN+U", "program": "dft", "energy_above_hull_meV_per_atom": 11, "magnetic_order": "ferrimagnetic"}, "notes_on_the_results": {"notes": ["With 2% less and more volume (steps of 0.02 in ln V), and the shape and atoms relaxed, in the same magnetic order, the pressure changes by +3.43 and −3.14 GPa, which is a bulk modulus of 164 GPa. Each 1% of volume changes a by 0.35%, b by 0.34% and c by 0.34%, and the angles too.", "The integral of the spin density's size, which is 0.58 μB per atom, changes by −0.02% when squeezed and by +0.02% when stretched, so d ln m/d ln V is 0.01. The net moment doesn't change.", "The remaining notes are on the crystal's structure and ground state.", "The crystal comes out as a metal with its U, which suits insulators: a U favours moments, and an order of charges or orbitals that would open a gap can be missed."]}, "run_times": {"this_property": ["r²SCAN+U relaxation in a fixed cell, 9 runs (40 atoms, 240 k-points, spin-polarised): from 5.8 min (1 step) to 19 min (7 steps) on 16 vCPUs (Intel Xeon), summing to 1.9 h."]}}